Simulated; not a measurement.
{"formula": "Na4PuO4(OH)3·2H2O", "space_group": "P-1", "property": "core-level binding energy in X-ray photoemission", "of": {"line": "Na 1s"}, "method": {"name": "HSE06 without the valence electrons' spin–orbit coupling, with a core electron taken out of one atom in a supercell of 84 atoms, and the valence electrons relaxed (ΔSCF)", "program": "dft", "known_error": "In our tests without moments, this calculation in HSE06 missed 25 measured lines of B to Ti by 0.45 eV on average, mostly on the low side."}, "notes": ["The spins were started in the crystal's ferromagnetic order.", "Counted from the valence band's top, an energy tells as much of that top as of the atom's charge, and a spectrum that is counted from the Fermi level would lie higher.", "The sites of Na are numbered as the structure lists them, and a value without a site is the mean over its atoms.", "The energies are the calculation's own, with no measured line to set their scale. In the supercell, the DFT code's search for a lower state of the electrons was off. Satellites, vibrations and surfaces are left out.", "The remaining notes are on the crystal's structure and ground state.", "A partly filled 5f shell has several states in r²SCAN, and a calculation can end in one that is up to 0.1 eV per atom above the lowest, with another gap and another ranking of the magnetic orders.", "r²SCAN puts the filled 5f levels of plutonium too high and the empty ones too low, so the real gap may be much wider than r²SCAN's, as it was by 1.5 to 2 eV in our tests of three dioxides.", "With spin–orbit coupling a gap in r²SCAN is usually too narrow, so it needn't be nearer the real one than the gap without.", "r²SCAN can choose the wrong magnetic order, or give one to a crystal that really has none."], "caution": "The crystal's structure or ground state is in some doubt; see the notes after the results.", "values": {"binding_energy_from_the_valence_band_top_eV": 1067.1, "binding_energy_from_the_valence_band_top_by_site_eV": {"Na1": 1067.15, "Na2": 1066.97, "Na3": 1067.06, "Na4": 1067.23}, "counted_from": "the valence band's top"}, "structure": {"cell": {"a": 5.902, "b": 8.029, "c": 10.823, "alpha": 104.33, "beta": 101.17, "gamma": 106.42}, "sites": [["Na", "2i", 0.0241, 0.2193, 0.0931], ["Na", "2i", 0.1146, 0.3518, 0.4249], ["Na", "2i", 0.2895, 0.0329, 0.584], ["Na", "2i", 0.4465, 0.1591, 0.9243], ["Pu", "2i", 0.1351, 0.9144, 0.2485], ["O", "2i", 0.017, 0.1979, 0.5964], ["O", "2i", 0.0788, 0.9477, 0.7471], ["O", "2i", 0.1081, 0.2722, 0.8958], ["O", "2i", 0.2504, 0.5801, 0.637], ["O", "2i", 0.2566, 0.6327, 0.8836], ["O", "2i", 0.2912, 0.0362, 0.0932], ["O", "2i", 0.3161, 0.4506, 0.2789], ["O", "2i", 0.3515, 0.7812, 0.2411], ["O", "2i", 0.3771, 0.1038, 0.3916], ["H", "2i", 0.0873, 0.3304, 0.6312], ["H", "2i", 0.206, 0.5101, 0.8914], ["H", "2i", 0.2534, 0.6135, 0.7864], ["H", "2i", 0.3511, 0.687, 0.6217], ["H", "2i", 0.327, 0.5688, 0.2665], ["H", "2i", 0.4272, 0.147, 0.1471], ["H", "2i", 0.4895, 0.4545, 0.3096]], "relaxed_in": "r²SCAN", "starting_structure": "a measured one from the Crystallography Open Database"}, "ground_state": {"method": "r²SCAN", "program": "dft", "energy_above_hull_meV_per_atom": 0, "magnetic_order": "ferromagnetic", "kind_of_order_is_decided_in_this_method": false}, "notes_on_the_results": {"notes": ["The same calculation in plain r²SCAN gives a mean of 1069.25 eV. Part of that difference is the core's own, and alike in all of the element's crystals.", "The hole leaves the supercell charged. The DFT code adds 0.79 eV for its periodic images, with the electrons' permittivity of 2.6 to 2.7 that it gives in PBEsol+U.", "The remaining notes are on the crystal's structure and ground state.", "The ground state's moments on plutonium are the spins alone, without the orbital moments that spin–orbit coupling brings. The real moments on plutonium, and their order, may be quite different, or they may vanish.", "The magnetic order is undecided, since the lowest states are too close to rank with confidence."]}, "run_times": {"this_property": ["HSE06 single point (42 atoms, 8 k-points, spin-polarised): 7.2 min on 16 vCPUs (AMD EPYC).", "PBEsol+U DFPT permittivity and Born charges with their ground state (42 atoms, 48 k-points, 192-point k-mesh for the field's response in a reduced basis, spin-polarised): 11 min on 32 vCPUs (Intel Xeon).", "pydefect, image-charge correction: 2 s on 4 vCPUs (AMD EPYC).", "HSE06 ΔSCF core-level binding energy from a ground state and a core-hole run, 4 runs (84 atoms, 4 k-points, spin-polarised): 80 to 91 min each on 16 vCPUs (Intel Xeon), summing to 5.7 h.", "r²SCAN single point (42 atoms, 8 k-points, spin-polarised): 21 s on 16 vCPUs (AMD EPYC).", "r²SCAN ΔSCF core-level binding energy from a ground state and a core-hole run, 4 runs (84 atoms, 4 k-points, spin-polarised): 2.1 to 4.5 min each on 16 vCPUs (Intel Xeon), summing to 14 min.", "Together these used 103 vCPU-hours."]}}